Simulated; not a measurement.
{"material": "amorphous C₆₇Si₂₂H₁₁ at 2.117 g/cm³", "nominal_atomic_percent": {"C": 67.0, "H": 11.0, "Si": 22.0}, "how_its_cells_were_made": "Learned potentials (NEPs) cooled 6 melts of about 109 atoms (starting temperature 3700 to 4000 K) at 34 to 130 K/ps, at the stated density. Of several coolings of each, the amorphous one of lowest energy was annealed by the learned potential PET-MAD. The amorphous ones were 5 from NEP89. VASP, in r²SCAN+rVV10 without spin, then relaxed each glass's atoms at 0 K. Springs hindered gas molecules from forming while it was hot. The density is an input. So fast a quench leaves far more dangling bonds than a real film has, and the composition may really crystallise or unmix.", "remarks": ["Some of these results are doubtful; see the notes after them."], "cell": "Number 4 of 5. One cell's values scatter about the glass's.", "atoms_in_the_cell": {"C": 73, "H": 12, "Si": 24}, "structure": {"method": "A learned potential's quench, last relaxed in r²SCAN+rVV10 by our DFT code.", "cubic_cell_side_angstrom": 10.703, "positions_angstrom": {"C": [[8.31, 0.04, 3.56], [1.11, 5.28, 8.02], [4.94, 7.36, 7.65], [7.24, 6.81, 8.53], [9.18, 10.21, 0.93], [10.38, 6.68, 5.69], [5.42, 7.21, 1.48], [9.82, 7.5, 6.59], [4.4, 1.11, 10.23], [10.58, 4.75, 8.6], [9.17, 0.98, 6.5], [5.64, 9.57, 0.73], [2.73, 10.33, 9.22], [8.12, 5.62, 8.52], [5.11, 4.26, 6.87], [3.05, 0.21, 5.12], [2.12, 2.35, 4.69], [3.73, 8.24, 0.08], [1.35, 8.95, 3.46], [1.87, 6.47, 8.4], [3.72, 3.32, 0.04], [8.49, 9.1, 0.21], [2.48, 2.0, 8.92], [9.09, 8.09, 3.35], [6.62, 9.14, 8.26], [5.46, 2.96, 6.43], [7.65, 8.17, 0.97], [6.12, 2.63, 0.57], [6.77, 2.52, 6.73], [6.18, 0.15, 0.93], [4.1, 7.23, 0.98], [9.47, 5.63, 8.85], [0.03, 3.26, 8.66], [0.58, 10.06, 3.47], [5.9, 6.03, 2.17], [6.28, 8.32, 1.1], [5.38, 8.7, 7.71], [8.64, 8.88, 9.56], [4.31, 0.86, 5.26], [9.71, 10.32, 7.02], [3.2, 2.94, 5.39], [2.66, 8.05, 9.91], [4.82, 3.48, 0.87], [4.36, 2.2, 5.68], [1.32, 2.95, 3.59], [5.75, 8.81, 4.44], [4.5, 8.2, 4.49], [4.65, 9.71, 6.98], [7.16, 5.85, 2.63], [2.22, 5.87, 0.19], [2.1, 4.18, 7.86], [10.37, 3.83, 5.76], [0.6, 0.41, 4.38], [4.42, 9.46, 0.05], [5.96, 6.43, 7.98], [3.16, 5.52, 2.57], [3.1, 6.23, 1.22], [3.85, 10.53, 10.06], [6.83, 10.62, 8.36], [7.76, 3.34, 7.36], [2.17, 6.72, 9.73], [1.55, 7.7, 3.63], [6.03, 5.03, 7.59], [2.2, 9.06, 9.1], [2.14, 0.72, 8.57], [2.6, 5.93, 5.66], [7.57, 8.19, 8.77], [1.89, 0.95, 4.83], [5.55, 1.25, 0.35], [1.59, 3.08, 8.47], [3.61, 2.22, 9.8], [7.35, 4.57, 7.85], [7.42, 2.5, 1.47]], "H": [[6.46, 3.01, 10.29], [9.82, 6.59, 9.22], [0.01, 10.07, 6.64], [1.33, 8.89, 8.48], [5.21, 3.84, 3.6], [7.46, 0.21, 9.2], [1.29, 2.18, 2.81], [7.37, 4.94, 3.19], [10.14, 7.4, 7.63], [1.35, 0.55, 7.85], [4.34, 10.59, 7.53], [5.87, 0.41, 8.57]], "Si": [[7.32, 0.79, 6.72], [1.67, 4.41, 2.51], [8.48, 6.94, 2.02], [10.65, 2.76, 10.59], [0.73, 5.28, 6.11], [3.34, 9.15, 5.77], [8.67, 8.87, 6.35], [1.97, 3.99, 0.33], [10.61, 0.4, 0.0], [9.73, 10.18, 8.89], [3.34, 4.45, 6.42], [9.05, 3.29, 1.65], [10.41, 6.94, 3.88], [7.72, 0.73, 1.81], [9.61, 9.72, 2.66], [5.69, 10.37, 5.56], [3.16, 6.74, 4.03], [10.21, 5.34, 2.12], [9.59, 2.79, 7.1], [10.18, 3.16, 4.06], [7.66, 9.01, 4.2], [9.5, 1.05, 4.64], [4.78, 4.56, 2.38], [2.99, 7.19, 7.06]]}}, "density": {"method": "It's an input.", "g_per_cm3": 2.12}, "pressure": {"method": "The static pressure at that density, in r²SCAN+rVV10 by our DFT code.", "known_error": "It was within 1.5 GPa of VASP's in 19 films. It depends on the quench, and isn't a prediction of a deposited film's stress.", "gpa": 0.0}, "thermal_conductivity": {"method": "Calculated by the harmonic theory of Allen and Feldman, in r²SCAN+rVV10 without spin, by our plane-wave PAW DFT code. That relaxed the cell's atoms again at its volume, to 0.003 eV/Å, and found its force constants by perturbation theory, at 500 eV and the k-point (¼, ¼, ¼). They were interpolated to 4×4×4 wavevectors. The long-ranged forces of the Born charges are left out in this cell, where the filled and empty levels at that k-point, which may be a defect's, lie within 0.5 eV, and the levels there are smeared by 0.05 eV. A mode's diffusivity sums its couplings to the others by the heat flux, and we gave that sum's delta function a Gaussian's standard deviation of 2.1 meV, which is four spacings of the lower half of the modes. The modes have Bose–Einstein statistics, and the structure is frozen at every temperature. Anharmonicity, the long free paths of sound waves, any electrons' heat and a film's interfaces are left out.", "known_error": "It failed its check, and can read far too low. For 17 films of silicon nitride, silicon and carbon at room temperature, it gave a median 0.7 of the measured value, and 0.4 to 1.0 for eight in ten. It told them apart no better than one constant does. Hydrogenated silicon came out at a third of the measured value, and a bulk diamond-like carbon at under a tenth. Three carbon films read 0.8 to 1.5 at room temperature, and 0.4 to 0.9 at 100 K.", "at_300_k_w_per_m_k": 0.996, "along_x_y_and_z_at_300_k_w_per_m_k": [1.08, 1.32, 0.593], "by_temperature_w_per_m_k": {"100 K": 0.398, "150 K": 0.619, "200 K": 0.786, "250 K": 0.907, "300 K": 0.996, "400 K": 1.11, "500 K": 1.18, "600 K": 1.22}}, "notes_on_the_results": {"remarks": ["1 of the 6 melts ended with crystallites or stacked layers, and is left out."]}, "run_times": ["r²SCAN+rVV10 relaxation, perturbation theory and Allen–Feldman sums in our DFT code (109 atoms): 547 s on 16 vCPUs (AMD EPYC)."]}